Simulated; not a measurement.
{"formula": "SrPdSn4", "space_group": "Cmcm", "property": "electric field gradients and quadrupole couplings", "method": {"name": "r²SCAN", "program": "our DFT code", "known_error": "In our tests on 74 crystals, 83 quadrupole couplings of various elements lay typically 10% from the measured ones, and within 25% four times in five, though small ones can be far off."}, "notes": ["The gradients are for atoms at rest. Vzz is the tensor's principal value of largest size. A coupling is the size of eQVzz/h, for the isotope's tabulated quadrupole moment Q (Stone, IAEA, INDC(NDS)-0833, 2021). A site's number counts its element's sites in the structure's order.", "Spin–orbit coupling is left out, which can move the gradients at and beside Sn. In our tests it moved some heavy elements' by next to nothing, and Bi's in Bi₂Se₃ by over half.", "The gradient at Pd is what is left of large parts that cancel. In our repeats of gradients over 0.3 × 10²¹ V/m² that passed our other checks, our DFT code's and VASP's sizes differed by over a quarter at 3 of 36 sites of Pd and 12 of 55 of Pt.", "The remaining notes are on the crystal's structure and ground state.", "r²SCAN puts grey tin, the reference for Sn, about 0.1 eV per atom too far below white tin, the metal (against the real difference in Mehl et al., arXiv:2010.07168). So a metal's formation energy can be about 0.1 eV too high for each Sn atom, as our fit to measured intermetallics also finds, with a wide scatter. That changes its energy above the hull only where elemental Sn is a competing phase."], "caution": "Some of these results are doubtful; see the notes after them.", "structure": {"cell": {"a": 4.575, "b": 18.353, "c": 7.408}, "sites": [["Sr", "4c", 0, 0.3793, 0.25], ["Pd", "4c", 0, 0.7112, 0.25], ["Sn", "4a", 0, 0, 0], ["Sn", "4c", 0, 0.565, 0.25], ["Sn", "8f", 0, 0.1887, 0.0405]], "relaxed_in": "r²SCAN", "starting_structure": "a calculated one from the Alexandria database"}, "values": {"sites": {"Sr": {"Vzz_1e21_V_per_m2": -1.51, "asymmetry": 0.42, "isotope": "87Sr", "quadrupole_coupling_size_MHz": 11.1, "highest_NQR_line_MHz": 1.82}, "Pd": {"Vzz_1e21_V_per_m2": 1.42, "asymmetry": 0.08, "Vzz_axis": "along b (towards a neighbouring Sn)", "isotope": "105Pd", "quadrupole_coupling_size_MHz": 22.7, "highest_NQR_line_MHz": 6.79}, "Sn1": {"Vzz_1e21_V_per_m2": 7.63, "asymmetry": 0.66}, "Sn2": {"Vzz_1e21_V_per_m2": -10.8, "asymmetry": 0.72}, "Sn3": {"Vzz_1e21_V_per_m2": 10.3, "asymmetry": 0.11}}}, "ground_state": {"method": "r²SCAN", "program": "our DFT code", "energy_above_hull_meV_per_atom": 66, "magnetic_order": "none"}, "notes_on_the_results": {"notes": ["At Pd, a coarser mesh of k-points changes the gradient by 22%.", "By Löwdin's projections, Pd's d orbitals hold 9.33 electrons, and dxy + dx²−y² − (dxz + dyz)/2 − dz² is −0.01, with z along the axis of Vzz. These counts move charge from anions to cations, so they compare only between sites with like neighbours, and to about 0.03 electron. A positive imbalance makes Vzz more positive, but uneven p orbitals, which aren't counted, often outweigh it.", "At Sr, Sn1, Sn2 and Sn3, a coarser mesh of k-points may change the gradient by up to a quarter, or by 0.04 × 10²¹ V/m² where it is small."]}, "run_times": {"this_property": ["Our DFT code, r²SCAN single point with electric field gradients, 2 runs (12 atoms): 15 s (360 k-points) and 22 s (756 k-points) on 16 vCPUs (AMD EPYC).", "Our DFT code, r²SCAN single point (12 atoms, 360 k-points): 21 s on 16 vCPUs (AMD EPYC).", "Together these used 15 vCPU-minutes."]}}